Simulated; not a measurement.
{"formula": "Sc2HfIn", "space_group": "P2_1/m", "property": "magnetic ground state among collinear orders", "method": {"name": "r²SCAN", "program": "dft", "known_error": "On metals with no moment on V to Ni or in an f shell in our tests, it told rightly whether a magnet has a net moment or is an antiferromagnet in 4 of 7, gave moments to 7 of 18 that have no magnetic order, and made weak magnets' moments several times too large. Its competing phases and elements may have used any of our builds. Put on one zero, their energies agreed within 0.13 meV per atom in nine of ten, but about one magnetic run in fifty ended in another state."}, "notes": ["The moments are spins alone, and a site's is that within a sphere whose radius is about 0.4 of its atom's shortest bond.", "A label such as Sc1 counts that element's sites, in the structure's order.", "The values with spin–orbit coupling rest on a further run, with no atom moved and the spins started along c. All the others leave it out.", "The polarisation is averaged over about 0.1 eV.", "r²SCAN can give a metal moments that are too large, or that the real one lacks, and can choose the wrong order."], "caution": "Some of these results are doubtful; see the notes after them.", "values": {"magnetic_order": "ferromagnetic", "kind_of_order_is_decided_in_this_method": false, "net_moment_μB_per_formula_unit": 1.06, "magnetisation_T": 0.14, "site_moments_μB": {"Sc1": 0.1, "Sc2": 0.24, "Hf": 0.34, "In": -0.03}, "spin_polarisation_at_fermi_level_percent": 19, "with_spin_orbit": {"sizes_of_spin_moments_μB": {"Sc": {"from": 0.11, "to": 0.24}, "Hf": 0.35}, "net_spin_moment_μB_per_formula_unit": 1.07}, "without_it_on_the_same_k_points": {"sizes_of_spin_moments_μB": {"Sc": {"from": 0.11, "to": 0.25}, "Hf": 0.35}, "net_spin_moment_μB_per_formula_unit": 1.08}, "list_of_orders": [{"order": "parallel spins", "energy_meV_per_magnetic_atom": 0}, {"order": "spins opposed in half of the Hf–Hf pairs at 2.97 Å, half of the Sc2–Sc2 pairs at 3.10 Å, half at 4.73 Å, none at 5.73 Å and all of the Hf–Hf pairs at 6.18 Å", "energy_meV_per_magnetic_atom": 1.4}, {"order": "spins opposed in half of the Hf–Hf pairs at 2.97 Å, half of the Sc2–Sc2 pairs at 3.10 Å, half at 4.73 Å, all at 5.73 Å and all of the Hf–Hf pairs at 6.18 Å", "energy_meV_per_magnetic_atom": 1.6}, {"order": "spins opposed in all of the Hf–Hf pairs at 2.97 Å, none of the Sc2–Sc2 pairs at 3.10 Å, all at 4.73 Å, all at 5.73 Å and all of the Hf–Hf pairs at 6.18 Å", "energy_meV_per_magnetic_atom": 7.4}]}, "structure": {"cell": {"a": 5.732, "b": 5.115, "c": 6.176, "beta": 90.51}, "sites": [["Sc", "2e", 0.1379, 0.25, 0.2661], ["Sc", "2e", 0.6532, 0.25, -0.0055], ["Hf", "2e", 0.6314, 0.25, 0.4883], ["In", "2e", 0.1589, 0.25, 0.755]], "relaxed_in": "r²SCAN", "starting_structure": "a calculated one from the Alexandria database"}, "ground_state": {"method": "r²SCAN", "program": "dft", "energy_above_hull_meV_per_atom": 91}, "notes_on_the_results": {"notes": ["By their coarse meshes of k-points, the list's energies can be several meV off.", "The magnetic order is undecided, since the lowest states are too close to rank with confidence. One of them has opposed spins and no net moment, and the values are for another.", "This is the lowest state found from 28 collinear starts. The list's distances and energies, per magnetic atom, are from rougher runs with fewer k-points, on the structure relaxed from parallel spins. With the two compared states relaxed and with the full k-points, the best other state (spins opposed in half of the Hf–Hf pairs at 2.97 Å, half of Sc2–Sc2 at 3.10 Å, half at 4.73 Å, all at 5.73 Å and all of Hf–Hf at 6.18 Å) lies 1.0 meV per magnetic atom higher. The list leaves out further states, from +1.7 up. The atoms that count as magnetic here are half of the Sc and all of the Hf."]}}